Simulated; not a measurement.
{"formula": "NaV2SbO8", "space_group": "C2/m", "property": "electric field gradients and quadrupole couplings", "method": {"name": "r²SCAN", "program": "dft", "known_error": "In our tests on 74 crystals, 83 quadrupole couplings of various elements lay typically 10% from the measured ones, and within 25% four times in five, though small ones can be far off."}, "notes": ["The gradients are for atoms at rest. Vzz is the tensor's principal value of largest size. A coupling is the size of eQVzz/h, for the isotope's tabulated quadrupole moment Q (Stone, IAEA, INDC(NDS)-0833, 2021). A site's number counts its element's sites in the structure's order.", "Spin–orbit coupling is left out, which can move the gradients at and beside Sb. In our tests it moved some heavy elements' by next to nothing, and Bi's in Bi₂Se₃ by over half.", "The remaining notes are on the crystal's structure and ground state.", "In a chromate or an alkali metal's vanadate, the gap in r²SCAN can be too wide, as four were by 15 to 23% in our tests."], "caution": "Some of these results are doubtful; see the notes after them.", "structure": {"cell": {"a": 8.608, "b": 5.671, "c": 6.893, "beta": 90.65}, "sites": [["Na", "2a", 0, 0, 0], ["V", "4i", 0.3602, 0, 0.2736], ["Sb", "2c", 0, 0, 0.5], ["O", "4i", 0.226, 0, 0.4564], ["O", "4i", 0.2772, 0, 0.0648], ["O", "8j", 0.026, 0.2397, 0.7056]], "relaxed_in": "r²SCAN", "starting_structure": "a guess, made by putting other elements into another crystal's structure, and relaxing or resizing it with learned potentials"}, "values": {"sites": {"Na": {"Vzz_1e21_V_per_m2": 0.76, "asymmetry": 0.54, "isotope": "23Na", "quadrupole_coupling_size_MHz": 1.9, "highest_NQR_line_MHz": 0.995}, "V": {"Vzz_1e21_V_per_m2": 2.66, "asymmetry": 0.87, "isotope": "51V", "quadrupole_coupling_size_MHz": 3.35, "highest_NQR_line_MHz": 0.659}, "Sb": {"Vzz_1e21_V_per_m2": -1.78, "asymmetry": 0.91, "Vzz_axis": "along b", "isotope": "121Sb", "quadrupole_coupling_size_MHz": 23.4, "highest_NQR_line_MHz": 6.28}, "O1": {"Vzz_1e21_V_per_m2": 7.17, "asymmetry": 0.13, "isotope": "17O", "quadrupole_coupling_size_MHz": 4.44, "highest_NQR_line_MHz": 1.33}, "O2": {"Vzz_1e21_V_per_m2": 0.75, "asymmetry": 0.77, "isotope": "17O", "quadrupole_coupling_size_MHz": 0.463, "highest_NQR_line_MHz": 0.127}, "O3": {"Vzz_1e21_V_per_m2": 8.83, "asymmetry": 0.33, "isotope": "17O", "quadrupole_coupling_size_MHz": 5.47, "highest_NQR_line_MHz": 1.61}}}, "ground_state": {"method": "r²SCAN", "program": "dft", "energy_above_hull_meV_per_atom": 0, "magnetic_order": "none"}, "notes_on_the_results": {"notes": ["By Löwdin's projections, Sb's p orbital along the axis of Vzz holds 0.58 electrons, and the two across it 0.57 each on average. These counts move charge from anions to cations, so they compare only between sites with like neighbours, and to about 0.03 electron. In our tests an imbalance of under 0.2 electron followed the gradient poorly.", "Where the asymmetry is near 1, Vzz's sign and axis say little."]}, "run_times": {"this_property": ["r²SCAN single point with electric field gradients (12 atoms, 245 k-points): 17 s on 4 vCPUs (AMD EPYC).", "r²SCAN single point (12 atoms, 245 k-points): 25 s on 4 vCPUs (AMD EPYC).", "Together these used 2.8 vCPU-minutes."]}}